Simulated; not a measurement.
{"formula": "C12H24AgI3S6", "space_group": "C2/m", "property": "relaxed structure and formation energy", "method": {"name": "r²SCAN+rVV10", "program": "dft", "known_error": "On molecular and organic crystals with hydrogen in our tests, none with a Hubbard U, it put 14 formation energies 0.1 eV per atom below their measured enthalpies, and made volumes 5% too small, on average. Its competing phases and elements may have used any of our builds. Put on one zero, their energies agreed within 0.13 meV per atom in nine of ten, but about one magnetic run in fifty ended in another state."}, "notes": ["A learned potential took the relaxation's first steps, and DFT finished it. No distortion of lower symmetry was looked for, except any that an order of spins or orbitals brings, so the crystal may be unstable against one.", "The values with spin–orbit coupling rest on a further run, with no atom moved. All the others leave it out.", "The hull is built from a list of measured and predicted phases of these elements, in the same method. Most of those were relaxed by a learned potential and then loosely by DFT, which in a few left the potential's cell as it was.", "In our tests the cohesive energies of 22 transition metals missed by 0.4 eV per atom on average, and a compound carries its elements' errors in proportion.", "The formation energy leaves out zero-point energy, which matters with so much hydrogen.", "The cohesive energy is relative to free atoms, and not to free molecules.", "An organic compound can lie far above the hull and still keep, since its bonds change only over high barriers.", "The groups are judged by their atoms' distances, and leave out bonds to metals.", "A label such as C1 counts that element's sites, in the structure's order.", "Our list of phases has no other structure of this formula, so none was compared.", "r²SCAN+rVV10 puts Cu's and Ag's filled d levels too high, so such a compound's gap is typically 0.6 to 1.1 eV too narrow, and can close."], "structure": {"cell": {"a": 18.493, "b": 11.673, "c": 5.161, "beta": 96.11}, "sites": [["Ag", "2a", 0, 0, 0], ["C", "8j", 0.0414, 0.2864, 0.0151], ["C", "8j", 0.1661, 0.158, 0.1852], ["C", "8j", 0.1796, 0.1218, 0.9105], ["H", "8j", 0.0621, 0.2684, 0.8286], ["H", "8j", 0.0625, 0.3694, 0.0845], ["H", "8j", 0.1659, 0.1915, 0.772], ["H", "8j", 0.1876, 0.0946, 0.3287], ["H", "8j", 0.1951, 0.2384, 0.2325], ["H", "8j", 0.2375, 0.103, 0.9083], ["S", "4i", 0.1294, 0, 0.7667], ["S", "8j", 0.0729, 0.1771, 0.2512], ["I", "2d", 0, 0.5, 0.5], ["I", "4i", 0.3409, 0, 0.4566]], "relaxed_in": "r²SCAN+rVV10", "before_relaxation": {"source": "a measured one from the Crystallography Open Database", "space_group": "C2/m", "cell": {"a": 18.577, "b": 11.919, "c": 5.271, "beta": 95.63}, "sites": [["Ag", "2a", 0, 0, 0], ["C", "8j", 0.0415, 0.2838, 0.0138], ["C", "8j", 0.1655, 0.1557, 0.1704], ["C", "8j", 0.1782, 0.1196, 0.9002], ["H", "8j", 0.0593, 0.2695, 0.8499], ["H", "8j", 0.0596, 0.3563, 0.0748], ["H", "8j", 0.1672, 0.1832, 0.7882], ["H", "8j", 0.1875, 0.1001, 0.2879], ["H", "8j", 0.1909, 0.2258, 0.2066], ["H", "8j", 0.2294, 0.1038, 0.8986], ["S", "4i", 0.1287, 0, 0.764], ["S", "8j", 0.0729, 0.1748, 0.2394], ["I", "2d", 0, 0.5, 0.5], ["I", "4i", 0.3424, 0, 0.4576]]}}, "values": {"formation_energy_eV_per_atom": -0.119, "energy_above_hull_meV_per_atom": 60, "cohesive_energy_eV_per_atom": 3.91, "band_gap_eV": 1.16, "gap_is_direct": false, "least_direct_gap_eV": 1.2, "density_g_per_cm3": 2.55, "volume_Å3_per_atom": 12.04, "magnetic_order": "none", "formation_energy_with_spin_orbit_eV_per_atom": -0.118, "band_gap_with_spin_orbit_eV": 1.19, "least_direct_gap_with_spin_orbit_eV": 1.22, "covalent_groups_of_non_metals_per_formula_unit": {"C12H24S6": 1, "I3": 1}, "dimensions_of_bonding": 0, "is_polar": false, "nearest_neighbours_Å": {"C–H": 1.09, "C–S": 1.81, "Ag–S": 2.72, "I–I": 2.93}, "neighbours": {"Ag": "6 S (4 at 2.72 and 2 at 2.79 Å) [AgS₆ octahedron, angles 79 to 101°]", "C1, C2 and C3": "2 H at 1.09 to 1.10 Å (107 to 108° apart), 1 C at 1.52 to 1.53 Å and 1 S at 1.81 to 1.82 Å (C–C–S 108 to 118°)", "H1, H2, H3, H4, H5 and H6": "1 C at 1.09 to 1.10 Å", "S1 and S2": "2 C at 1.81 to 1.82 Å (102 to 103° apart) and 1 Ag at 2.72 to 2.79 Å", "I1": "2 I at 2.93 Å (180° apart)", "I2": "1 I at 2.93 Å"}, "lowest_mixture_of_other_formulas": [{"formula": "CH4", "space_group": "I-43m", "share_of_atoms": 0.652, "formation_energy_eV_per_atom": -0.258, "structure_is_from": "the Materials Project"}, {"formula": "C", "share_of_atoms": 0.13}, {"formula": "S", "share_of_atoms": 0.13}, {"formula": "AgI", "space_group": "P6_3mc", "share_of_atoms": 0.043, "formation_energy_eV_per_atom": -0.269, "structure_is_from": "the Materials Project"}, {"formula": "I2", "share_of_atoms": 0.043}], "energy_above_that_mixture_meV_per_atom": 60}, "measured": ["Measured at 290 K: a = 18.577 Å, b = 11.919 Å, c = 5.271 Å and β = 95.63° (Inorganic Chemistry, 1998; COD 4323072). The relaxed volume is 4.6% smaller. In the measured cell, the relaxed fractional coordinates put every atom but H within 0.09 Å of its measured place, and every H within 0.23 Å. A measured place of H is often rough, above all where it was found with X-rays, which hardly see H and put it too near the atom that it is bonded to.", "Measured: volume 12.63 Å³/atom (290 K, diffraction)."], "notes_on_the_results": {"notes": ["The strongest bonds, judged by their lengths, form separate AgC₁₂H₂₄S₆ and I₃ groups, and the shortest contact between those is H–H at 2.39 Å. That joins two of one kind of part, and not parts of different kinds. Between atoms other than H it is S–S at 3.44 Å.", "The formation energy is relative to fcc Ag, graphite, H₂ molecules, orthorhombic S₈ and solid I₂.", "No moments survive from a start with parallel spins.", "The band gap is indirect, from the zone-boundary point k = (1, 0, −0.5) to the zone-boundary point k = (1, 0, 0). The least direct gap lies at a point near k = (1.08, 0, −0.35). Here k is in the reciprocal axes of the conventional cell."]}, "run_times": {"relaxation_and_ground_state": ["The learned potential PET-MAD, first guess at the structure, which DFT may not use (46 atoms): 18 s on 4 vCPUs (AMD EPYC).", "r²SCAN+rVV10 single point (46 atoms, 16 k-points, spin-polarised): 13 s on 16 vCPUs (Intel Xeon).", "r²SCAN+rVV10 single point (46 atoms, 12 k-points): 11 s on 4 vCPUs (AMD EPYC).", "r²SCAN+rVV10 relaxation, 2 runs (46 atoms): 18 s (16 k-points, 10 steps) and 20 s (84 k-points, 2 steps) on 16 vCPUs (AMD EPYC).", "r²SCAN+rVV10 single point with band energies, 2 runs (46 atoms, 24 k-points): 11 s (bands at 28 k-points) and 18 s (bands at 51 k-points) on 16 vCPUs.", "r²SCAN+rVV10+SOC single point with band energies (46 atoms, 12 k-points, bands at 12 k-points): 18 s on 16 vCPUs (AMD EPYC).", "Together these used 28 vCPU-minutes."]}}